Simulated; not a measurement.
{"formula": "MgVRh2", "space_group": "Fm-3m", "property": "Bader charges", "method": {"name": "r²SCAN, with Bader's analysis of the density", "program": "our DFT code", "known_error": "In our tests on over 100 crystals, our DFT code's and VASP's mean charges of an element differed by 0.01 e in the median, and by about 0.3 e at most, in perchlorates, where our DFT code's match a calculation with all the electrons."}, "notes": ["A Bader charge is not an oxidation state: in a salt it's usually smaller, and in an alloy it also counts how the atoms share the space.", "Our own script averages the atoms' charges, and gives any maximum of the density on a bond between two like atoms of a non-metal or metalloid to those atoms.", "Electrons between the atoms, as in an electride, count as an atom's unless the density has a maximum there.", "The remaining notes are on the crystal's structure and ground state.", "r²SCAN can give a metal moments that are too large, or that the real one lacks, and can choose the wrong order."], "caution": "The crystal's structure or ground state is in some doubt; see the notes after the results.", "values": {"mean_charges_e": {"Mg": 1.59, "V": 1.14, "Rh": -1.37}, "mean_basin_volumes_Å3": {"Mg": 4.8, "V": 10.2, "Rh": 20.6}}, "structure": {"cell": {"a": 6.082}, "sites": [["Mg", "4a", 0, 0, 0], ["V", "4b", 0.5, 0.5, 0.5], ["Rh", "8c", 0.25, 0.25, 0.25]], "relaxed_in": "r²SCAN", "starting_structure": "a calculated one from the Materials Project"}, "ground_state": {"method": "r²SCAN", "program": "our DFT code", "energy_above_hull_meV_per_atom": 63, "magnetic_order": "antiferromagnetic"}, "notes_on_the_results": {"notes": ["The remaining notes are on the crystal's structure and ground state.", "Another structure of this formula, one from Alexandria in space group P4/mmm, lies 44 meV per atom below the crystal.", "A non-collinear magnetic order, of which none was calculated, is likely to be lower.", "In its magnetic order, a distortion strains the crystal by up to 1.5%, which is averaged out in the structure that is given."]}, "run_times": {"this_property": ["Our DFT code, r²SCAN single point with Bader charges (16 atoms, 1,024 k-points, spin-polarised): 3.7 min on 16 vCPUs (Intel Xeon)."]}}